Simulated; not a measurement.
{"formula": "Sc5CCl8", "space_group": "C2/m", "property": "electric field gradients and quadrupole couplings", "method": {"name": "r²SCAN", "program": "dft", "known_error": "In our tests on 74 crystals, 83 quadrupole couplings of various elements lay typically 10% from the measured ones, and within 25% four times in five, though small ones can be far off."}, "notes": ["The gradients are for atoms at rest. Vzz is the tensor's principal value of largest size. A coupling is the size of eQVzz/h, for the isotope's tabulated quadrupole moment Q (Stone, IAEA, INDC(NDS)-0833, 2021). A site's number counts its element's sites in the structure's order."], "caution": "Some of these results are doubtful; see the notes after them.", "structure": {"cell": {"a": 17.993, "b": 3.533, "c": 12.121, "beta": 130.18}, "sites": [["Sc", "2a", 0, 0, 0], ["Sc", "4i", 0.1609, 0, 0.6718], ["Sc", "4i", 0.4894, 0, 0.6143], ["C", "2c", 0, 0, 0.5], ["Cl", "4i", 0.0256, 0, 0.2331], ["Cl", "4i", 0.3016, 0, 0.437], ["Cl", "4i", 0.3271, 0, 0.1662], ["Cl", "4i", 0.3687, 0, 0.8938]], "relaxed_in": "r²SCAN", "starting_structure": "a calculated one from the Materials Project"}, "values": {"sites": {"Sc1": {"Vzz_1e21_V_per_m2": 2.83, "asymmetry": 0.55, "isotope": "45Sc", "quadrupole_coupling_size_MHz": 15.1, "highest_NQR_line_MHz": 3.13}, "Sc2": {"Vzz_1e21_V_per_m2": -2.24, "asymmetry": 0.38, "isotope": "45Sc", "quadrupole_coupling_size_MHz": 11.9, "highest_NQR_line_MHz": 2.52}, "Sc3": {"Vzz_1e21_V_per_m2": 2.08, "asymmetry": 0.3, "isotope": "45Sc", "quadrupole_coupling_size_MHz": 11.1, "highest_NQR_line_MHz": 2.35}, "C": {"Vzz_1e21_V_per_m2": -0.5, "asymmetry": 0.08}, "Cl1": {"Vzz_1e21_V_per_m2": 7.74, "asymmetry": 0.77, "Vzz_axis": "along c (towards a neighbouring Sc)", "isotope": "35Cl", "quadrupole_coupling_size_MHz": 15.3, "highest_NQR_line_MHz": 8.37}, "Cl2": {"Vzz_1e21_V_per_m2": -1.12, "asymmetry": 0.53, "Vzz_axis": "at 71° to its shortest bond (to Sc)", "isotope": "35Cl", "quadrupole_coupling_size_MHz": 2.2, "highest_NQR_line_MHz": 1.15}, "Cl3": {"Vzz_1e21_V_per_m2": -1.08, "asymmetry": 0.6, "Vzz_axis": "at 73° to its shortest bond (to Sc)", "isotope": "35Cl", "quadrupole_coupling_size_MHz": 2.13, "highest_NQR_line_MHz": 1.13}, "Cl4": {"Vzz_1e21_V_per_m2": -6.59, "asymmetry": 0.79, "Vzz_axis": "along c", "isotope": "35Cl", "quadrupole_coupling_size_MHz": 13.0, "highest_NQR_line_MHz": 7.16}}}, "ground_state": {"method": "r²SCAN", "program": "dft", "energy_above_hull_meV_per_atom": 5, "magnetic_order": "none"}, "notes_on_the_results": {"notes": ["By Löwdin's projections, Cl1's p orbital along the axis of Vzz holds 1.77 electrons, and the two across it 1.88 each on average; Cl2's p orbital along the axis of Vzz holds 1.82 electrons, and the two across it 1.80 each on average; Cl4's p orbital along the axis of Vzz holds 1.90 electrons, and the two across it 1.80 each on average. These counts move charge from anions to cations, so they compare only between sites with like neighbours, and to about 0.03 electron. In our tests an imbalance of under 0.2 electron followed the gradient poorly.", "At Sc1, Sc2, Sc3 and C, a coarser mesh of k-points may change the gradient by up to a quarter, or by 0.04 × 10²¹ V/m² where it is small."]}, "run_times": {"this_property": ["r²SCAN single point with electric field gradients, 2 runs (14 atoms): 13 s (320 k-points) and 17 s (648 k-points) on 16 vCPUs (AMD EPYC).", "r²SCAN single point (14 atoms, 320 k-points): 11 s on 16 vCPUs (AMD EPYC).", "Together these used 11 vCPU-minutes."]}}